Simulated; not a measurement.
{"formula": "MgGaBi", "space_group": "Pnma", "property": "plasma frequency and Fermi velocity", "method": {"name": "r²SCAN+rVV10", "program": "The DFT code and BoltzTraP2 26.3.1", "known_error": "In our tests on 28 metals, its plasma frequencies missed the measured ones by 13% in the median and were mostly too high, most of all in the magnets Fe and FeSn, at 1.7 and 2.6 times the measured."}, "notes": ["BoltzTraP2 interpolated the bands from 312 irreducible k-points. The sums over the Fermi surface are at 300 K, without spin–orbit coupling. The plasma frequency is Drude's, unscreened. All electrons are taken to have one mean free path λ, which isn't calculated. Correlations that make electrons heavier are left out."], "values": {"plasma_frequency_eV": 2.69, "rms_fermi_velocity_1e5_m_per_s": 6.44, "resistivity_times_mean_free_path_1e-16_ohm_m2": 47.6, "lowest_plasma_frequency_eV": 2.21, "highest_plasma_frequency_eV": 3.01, "resistivity_times_mean_free_path_along_best_axis_1e-16_ohm_m2": 38.0, "resistivity_times_mean_free_path_along_worst_axis_1e-16_ohm_m2": 69.2}, "structure": {"cell": {"a": 7.76, "b": 4.826, "c": 8.148}, "sites": [["Mg", "4c", 0.12, 0.25, 0.0671], ["Ga", "4c", 0.0071, 0.25, 0.7056], ["Bi", "4c", 0.2282, 0.25, 0.4118]], "relaxed_in": "r²SCAN+rVV10", "starting_structure": "a calculated one from the Alexandria database"}, "ground_state": {"method": "r²SCAN+rVV10", "program": "dft", "energy_above_hull_meV_per_atom": 140, "magnetic_order": "none"}, "notes_on_the_results": {"notes": ["The plasma frequency is 3.01 eV along a, 2.79 along b and 2.21 along c, with a root mean square of 2.69. On their own k-mesh, these sums have 0.17 states per eV and atom at the Fermi level.", "The resistivity times λ is 38.0 × 10⁻¹⁶ Ω m² along a, 45.0 along b and 69.2 along c, with a harmonic mean of 47.6."]}, "run_times": {"this_property": ["r²SCAN+rVV10 single point with band energies, 5 runs (12 atoms, 160 k-points): from 11 s (bands at 52 k-points) to 28 s (bands at 312 k-points) on 16 vCPUs (Intel Xeon), summing to 1.8 min.", "BoltzTraP2, band interpolation and Boltzmann transport, 3 runs (12 atoms): from 4 s (5 bands, 52 irreducible k-points) to 5 s (6 bands, 312 irreducible k-points) on 4 vCPUs (AMD EPYC), summing to 14 s.", "Together these used 30 vCPU-minutes."]}}